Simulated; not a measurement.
{"step": "SiH3* → SiH2* + H*", "face": "HfSi(210)", "about": "Part of a network of reactions for the thermal atomic layer deposition of HfSi on itself. The slab was cut from the crystal at rev-vdW-DF2's lattice (a = 6.878, b = 3.778, c = 5.234 Å), and is 6.0 Å thick, with its lowest 42% of atoms held and Si outermost. In rev-vdW-DF2 it had the lowest surface energy of 39 endings of 9 low-index faces that aren't polar, each in its smallest cell, at chemical potentials midway between those of the film's equilibria with its two neighbouring solids. In rev-vdW-DF2's tests of this slab with Cl, CO and an adatom, a finer k-mesh than the energies' moved an energy of adsorption by up to 0.004 eV (0.2%), a wider cell (where the site was the same) by 0.009 eV (0.5%), and more held layers by 0.07 eV (4.1%), where the percentages are of those energies' mean size.", "method": "Plane-wave PAW DFT in our DFT code. rev-vdW-DF2 made the structures and vibrations, from starts that learned potentials proposed, and r²SCAN+rVV10, optB88-vdW and RPBE are single points on those structures. optB88-vdW is close kin to rev-vdW-DF2, so their agreement shows little, and RPBE has no dispersion, so it binds large fragments too weakly. A star marks what is adsorbed. Each fragment is alone in its cell on a clean face, where a film that grows is crowded and rough. Energies are electronic, with no zero-point energy unless they say so. The slab is Hf24Si24, with its lowest 20 atoms held, in a cell of 1.07 nm² by 22.5 Å, with a dipole correction. Its k-mesh is 2×2 shifted for structures and 3×3 for energies, which are extrapolated from a Gaussian smearing of 0.2 eV. Each energy had a search for lower electronic states. rev-vdW-DF2's also tested for a magnet, and the other methods have spin only where it found one. Wavenumbers are with the slab held still, so by the reduced mass the stretch of a bond to one of its atoms is too low, by up to about half where that atom is much the lighter. Reactants and products are each at their lowest found, and apart, from runs that aren't among those timed here. Atoms count as bonded within 1.22 times the sum of their covalent radii plus 0.1 Å, and hollows of different stacking aren't told apart.", "search": "The learned potential PET-MAD began 18 scans and 40 guesses with the bonds half made, and refined the lowest, which it also tried at 24 other places. Another learned potential climbed from 32 copies of the lowest tops. DFT tried 4 of the lowest paths, and a lower one may exist. Moves between sites and conformers are taken to be faster than the step. One calculator jumped between all these structures, which is the likely cause of any warning on its trajectory's energy.", "known_errors": ["Against 15 barriers of small molecules on Ru, Rh, Ir and NiAl, derived from measurements (three are those of functionals that match molecular beams, one of them RPBE), the mean absolute error was 0.41 eV (46% of the mean size) in rev-vdW-DF2, 0.50 (55%) in r²SCAN+rVV10, 0.35 (39%) in optB88-vdW and 0.16 (18%) in RPBE. On average rev-vdW-DF2 put the 7 from the gas 0.56 eV (77%) too low, the 5 splittings on the surface 0.29 eV (31%) too low and the 3 recombinations 0.28 eV (22%) too high. In rev-vdW-DF2, 29 differences between them of over 0.2 eV (0.87 on average) were 58% off, and 86% had the right sign. So rev-vdW-DF2 missed our pass mark (0.2 eV and 25%, with differences under 50% off and 85% right in sign). RPBE met it. Trends between faces are barely tested. No measured case had a halogen, a precursor or a large ligand, or was on Mo or a silicide.", "A random 162 steps were searched again on PET-MAD alone, about three times as hard and from another seed. In rev-vdW-DF2 its top was over 0.1 eV lower (about 14% of a typical barrier) in 24, and that much higher in 11. Only 10 of the lower ones were converged saddles that lead to the products, and those were at most 0.5 eV lower.", "As a test of the program alone, VASP made r²SCAN+rVV10 single points on the same structures for 1099 steps of smaller fragments without spin. Its barriers differed from our DFT code's by a mean 0.004 eV (0.6% of their mean size), and by at most 0.03."], "outcome": "The top is a saddle that was converged on DFT's forces, with a negative curvature along its mode. DFT relaxations from its two sides gave the structures before and after it. Those could stop at 0.05 eV/Å, so either may be a shelf and no true minimum.", "top_above_the_reactants_eV": {"rev-vdW-DF2": 0.23, "r²SCAN+rVV10": 0.27, "optB88-vdW": 0.26, "RPBE": 0.25, "range": "0.04 eV, 16% of their mean size (0.04 eV without RPBE)"}, "reaction_energy_eV": {"rev-vdW-DF2": 0.03, "r²SCAN+rVV10": 0.08, "optB88-vdW": 0.03, "RPBE": 0.07, "range": "0.05 eV, of values near zero (0.05 eV without RPBE)", "signs": "too near zero to tell"}, "rates": {"about": "By transition-state theory, at kT/h over the highest in free energy of the top and the two sides, with no tunnelling, diffusion or count of equivalent paths. Where two fragments meet, a constant is per site, and is to be multiplied by both coverages. The adsorbate's atoms vibrate harmonically on a rigid slab, with imaginary modes and those under 50 cm⁻¹ raised to that, which understates the entropy of what is loosely bound.", "°C": [200, 300, 400], "forward": {"rev-vdW-DF2_zero_point_change_to_the_top_eV": -0.08, "rev-vdW-DF2_prefactor_over_the_top_at_300_°C_per_s": "8.1e+12", "log10_rate_constant_per_s": {"rev-vdW-DF2": [11.2, 11.6, 11.8], "r²SCAN+rVV10": [10.8, 11.3, 11.6], "optB88-vdW": [10.9, 11.3, 11.6], "RPBE": [11.0, 11.4, 11.6], "range": [0.4, 0.3, 0.2], "range_without_RPBE": [0.4, 0.3, 0.2]}}, "backward": {"rev-vdW-DF2_zero_point_change_to_the_top_eV": -0.03, "rev-vdW-DF2_prefactor_over_the_top_at_300_°C_per_s": "6.8e+12", "log10_rate_constant_per_s": {"rev-vdW-DF2": [11.0, 11.4, 11.6], "r²SCAN+rVV10": [11.2, 11.5, 11.7], "optB88-vdW": [10.8, 11.2, 11.4], "RPBE": [11.2, 11.5, 11.8], "range": [0.4, 0.3, 0.4], "range_without_RPBE": [0.4, 0.3, 0.3]}}}, "in_rev-vdW-DF2": {"apart": {"SiH3*": "Si to 2 Hf and 1 Si; H to 1 Hf (×2)", "H*": "H to 2 Hf", "SiH2*": "Si to 2 Hf and 1 Si; H to 1 Hf"}, "along_the_path": {"before": {"eV_against_the_top_on_the_structures_mesh": -0.22, "parting_Si1–H4_Å": 1.59, "bonded": "Si to 2 Hf and 1 Si; H to 1 Hf (×2)"}, "top": {"eV_against_the_top_on_the_structures_mesh": 0.0, "parting_Si1–H4_Å": 1.98, "bonded": "Si to 2 Hf and 1 Si; H to 1 Hf (×2)"}, "after": {"eV_against_the_top_on_the_structures_mesh": -0.17, "parting_Si1–H4_Å": 2.62, "bonded": "Si to 2 Hf and 1 Si; H to 1 Hf; H to 2 Hf"}}, "at_the_top": {"bonds_to_the_slab_Å": {"Si1–Si(s)": [2.38], "Si1–Hf(s)": [2.62, 2.78], "H2–Hf(s)": [2.06], "H4–Hf(s)": [1.96]}, "own_bonds_Å": {"Si1–H2": 1.62, "Si1–H3": 1.49}, "bader_charge_e": -0.71, "bader_charges_e": {"Si1": 0.99, "H2": -0.65, "H3": -0.61, "H4": -0.44}, "work_function_eV": {"clean": 4.4, "with_it": 4.32}, "d_band_centre_of_the_bonded_atoms_when_clean_eV": 1.42, "largest_move_of_a_slab_atom_Å": 0.22, "wavenumbers_cm-1": "550i 183 224 322 442 519 566 628 1243 1395 1480 2148", "structure_Å": "Si1 0.00 0.00 1.43; H2 -1.61 0.11 1.63; H3 0.38 0.22 2.85; H4 1.83 -0.49 0.84; Hf(s) 0.92 -0.98 -0.82; Hf(s) -2.10 0.40 -0.35; Si(s) 0.19 1.92 0.03"}}, "run_times": ["a search for a fragment's poses with the learned potential PET-MAD (52 atoms): 128 s on 16 vCPUs (Intel Xeon).", "a search for a step's saddles with the learned potential PET-MAD (52 atoms): 549 s on 16 vCPUs (Intel Xeon).", "rev-vdW-DF2 search for a saddle and its ends in our DFT code, with the learned potential PET-MAD choosing the steps, 2 runs (52 atoms): 331 to 447 s each on 16 vCPUs (Intel Xeon).", "rev-vdW-DF2 relaxation of a slab in our DFT code (48 atoms): 69 s on 16 vCPUs (Intel Xeon).", "rev-vdW-DF2 single point on a slab in our DFT code, with a search for lower electronic states, 3 runs (48 to 52 atoms): 25 to 281 s each on 16 vCPUs (Intel Xeon).", "r²SCAN+rVV10 single point on a slab in our DFT code, with a search for lower electronic states, 2 runs (48 to 52 atoms): 90 to 92 s each on 16 vCPUs (AMD EPYC).", "optB88-vdW single point on a slab in our DFT code, with a search for lower electronic states, 2 runs (48 to 52 atoms): 40 to 50 s each on 16 vCPUs (AMD EPYC).", "RPBE single point on a slab in our DFT code, with a search for lower electronic states, 2 runs (48 to 52 atoms): 24 to 51 s each on 16 vCPUs (AMD EPYC, Intel Xeon).", "searches for saddles and their ends with a learned potential, and not DFT (52 atoms): 19 s on one shared H100.", "rev-vdW-DF2 force constants of an adsorbate by finite differences in our DFT code (52 atoms): 231 s on 16 vCPUs (AMD EPYC)."]}